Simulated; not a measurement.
{"formula": "Sr2Pd7", "space_group": "R-3m", "property": "magnetic moments under pressure", "method": {"name": "r²SCAN, from cells of slightly less and more volume with the shape and atoms relaxed, at 0 K", "program": "dft", "known_error": "In our tests of r²SCAN on three strongly magnetic metals, the net moment's fall with pressure was within 12% of the measured one in two of them, but three times too small in YFe₂, and in 29 crystals whose d ln m/d ln V was 1 or more, another meta-GGA found no magnetic order in half, and typically differed by a factor of two in the rest."}, "caution": "The crystal's structure or ground state is in some doubt; see the notes after the results.", "values": {"log_moment_slope_with_log_volume": 2.94, "hydrostatic_bulk_modulus_GPa": 108}, "structure": {"cell": {"a": 5.458, "c": 39.958}, "sites": [["Sr", "6c", 0, 0, 0.3523], ["Sr", "6c", 0, 0, 0.4493], ["Pd", "3a", 0, 0, 0], ["Pd", "6c", 0, 0, 0.1118], ["Pd", "6c", 0, 0, 0.222], ["Pd", "9d", 0.5, 0, 0.5], ["Pd", "18h", 0.1659, 0.8341, 0.7229]], "relaxed_in": "r²SCAN", "starting_structure": "a calculated one from the Alexandria database"}, "ground_state": {"method": "r²SCAN", "program": "dft", "energy_above_hull_meV_per_atom": 0, "magnetic_order": "ferromagnetic", "kind_of_order_is_decided_in_this_method": false}, "notes_on_the_results": {"notes": ["With 2% less and more volume (steps of 0.02 in ln V), and the shape and atoms relaxed, in the same magnetic order, the pressure changes by +2.27 and −2.05 GPa, which is a bulk modulus of 108 GPa. Each 1% of volume changes a by 0.36% and c by 0.29%.", "The integral of the spin density's size, which is 0.06 μB per atom, changes by −5.61% when squeezed and by +6.16% when stretched, so d ln m/d ln V is 2.94. The net moment changes by −0.023 and +0.026 μB per formula unit.", "The remaining notes are on the crystal's structure and ground state.", "The magnetic order is undecided, since the lowest states are too close to rank with confidence. DFT often gives a metal weak moments that the real one lacks, so this one's may not be real."]}, "run_times": {"this_property": ["r²SCAN relaxation in a fixed cell, 7 runs (18 atoms, 338 k-points, spin-polarised): from 42 s (2 steps) to 2.1 min (3 steps) on 16 vCPUs (Intel Xeon), summing to 8.5 min."]}}